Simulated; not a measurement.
{"formula": "Fe2RhAl4", "space_group": "P2/m", "property": "magnetocrystalline anisotropy and orbital moments", "method": {"name": "r²SCAN with spin–orbit coupling, in the projected form, by second variation, summed by tetrahedra", "program": "dft", "known_error": "On 20 ferromagnetic metals in our tests, given their measured structures and orders, it had the measured easy direction for 16 and the anisotropy constant within a factor of two for 10, but another order can reverse its sign. r²SCAN has no unique form for spins that can tilt. On 60 random magnets with small cells, in the DFT code but with smearing, older PAW data and coarser k-meshes, the spin–orbit part in its multicollinear form, which we trust less, differed from the projected form's by a median of 21%, and had the other sign for 6. In the projected form, second variation came within 10% of self-consistent runs for 56 of the 58 of those that had both."}, "notes": ["These values belong to the calculated collinear order, which may well not be the real one, and another order would have others.", "The remaining notes are on the crystal's structure and ground state.", "r²SCAN puts the magnetic metals Cr, Fe and Co too low in energy beside many of their compounds, so one that has been made can seem unstable, most of all where that element is among its competing phases.", "r²SCAN can give a metal moments that are too large, or that the real one lacks, and can choose the wrong order."], "values": {"anisotropy_constant_MJ_per_m3": 0.12, "anisotropy_energy_meV_per_magnetic_atom": 0.038, "easy_axis": "[−0.72 0 1]", "hard_axis": "[1 0 0.86]", "direction_is_clear_of_the_k_point_error": true, "orbital_moments_μB": {"spins along [−0.72 0 1]": {"Fe": 0.052}, "spins along b": {"Fe": 0.052}}}, "structure": {"cell": {"a": 5.029, "b": 4.231, "c": 5.066, "beta": 113.65}, "sites": [["Fe", "2m", 0.2179, 0, 0.7368], ["Rh", "1b", 0, 0.5, 0], ["Al", "1e", 0.5, 0.5, 0], ["Al", "1f", 0, 0.5, 0.5], ["Al", "2m", 0.2735, 0, 0.257]], "relaxed_in": "r²SCAN", "starting_structure": "a calculated one from the Alexandria database"}, "ground_state": {"method": "r²SCAN", "program": "dft", "energy_above_hull_meV_per_atom": 69, "magnetic_order": "antiferromagnetic"}, "notes_on_the_results": {"notes": ["In the calculated order, spins are parallel out to 2.52 Å, and opposed in all of the Fe–Fe pairs at 3.01 Å and in none at 4.08 Å. The real crystal's pattern can be another.", "Spin–orbit coupling is added to the collinear state by second variation. In r²SCAN the spin moments within atomic spheres are Fe ±2.09 μB.", "The easiest direction is [−0.72 0 1]. Spins along b cost 0.0379 meV per magnetic atom more, and along [1 0 0.86], the hardest, 0.0685. The barrier between the first two is K = 0.123 MJ/m³, to within about 0.015 from the k-points and how they are summed.", "In meV per magnetic atom, the energy along b less that along [−0.72 0 1] is made of +0.0300 from spin–orbit coupling in second variation with smearing, −0.0013 from removing the smearing and +0.0092 from the dipolar fields between the atoms (without a sample's shape). Half the change in each element's spin–orbit energy is Fe +0.0170, Rh +0.0151, Al +0.0008. That splits what two elements cause together equally between them, and would add up to the first part if second order were exact.", "Orbital moments are means over a site's atoms, projected on orthogonalised (Löwdin) atomic orbitals, in second variation, and positive where parallel to the atom's spin.", "The dipolar part is summed over the spin density of the run without spin–orbit coupling. It leaves out each atom's field on itself, taking an atom to be all the points that lie nearest to it. With touching spheres as the atoms, it would be +0.0095 meV per magnetic atom, in place of +0.0092.", "In its projected form, r²SCAN sees the spin density only along the direction that is being tested, so a tilt of the spins away from that direction has no exchange field.", "The finest k-mesh has 1,568 points. The directions' energies are summed on it by tetrahedra, which have no smearing but converge more slowly with the k-mesh. The density, the spin and orbital moments and the elements' shares have a Gaussian smearing of 0.1 eV. The PAW data and the cutoff, of 561 eV, are the defaults of the DFT code.", "The anisotropy is for 0 K, and includes the dipolar energy. We haven't tested the orbital moments against measurements. The anisotropy belongs to the distorted crystal, and can be quite different in space group Cmmm, with which the relaxation began.", "The remaining notes are on the crystal's structure and ground state.", "The crystal's relaxation began in space group Cmmm with 7 atoms in the primitive cell, and didn't keep that symmetry.", "Against the structure on which the magnetic orders were first compared, the lowest one's relaxation shifts atoms by up to 0.13 Å."]}, "run_times": {"this_property": ["r²SCAN single point (14 atoms, 196 k-points, spin-polarised): 35 s on 4 vCPUs (Intel Xeon).", "NumPy and SciPy, dipolar sum over the spin density: 9 s on 4 vCPUs (Intel Xeon).", "r²SCAN single point with force-theorem magnetic anisotropy, continued from the converged state (14 atoms, 196 k-points, 1,568-point k-mesh for the non-self-consistent bands, spin-polarised): 5.8 min on 4 vCPUs (Intel Xeon).", "Together these used 26 vCPU-minutes."]}}